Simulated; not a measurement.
{"material": "amorphous SiO₂/largely crystalline HfO₂ with an oxide layer of 75% Sn and 25% Ti", "family": "dipole layers between amorphous silica and largely crystalline hafnia", "design": {"dopant": "Ti", "codopant": "Sn", "share": 75}, "added_cations_1e14_per_cm2": {"Sn": 5.44, "Ti": 1.81}, "method": "Learned potentials made this structure. NEP89 quenched the two films, and PET-MAD relaxed them, and then, with every mass set to 25 u, melted the middle of the stack at 5000 K, held it at 3200 K for 4.5 ps, cooled it to 1400 K in 9 ps and then to 100 K, and relaxed it. r²SCAN at 500 eV (PAW, Γ point, dipole correction) then relaxed it for up to 12 steps, towards 0.12 eV/Å. Atoms tagged 0 stayed where the potentials put them, and those tagged 2 moved as one body. The undoped stacks' and crystalline oxides' values were calculated beforehand in the DFT code, with the same PAW files. A threshold shift is the vacuum step of a blank, which is the same stack with a layer of HfO₂, less this stack's.", "check_against_measurements": "This method missed its check: for six elements, differences between mean shifts were 0.32 V off, where 0.25 was allowed and predicting no change gives 0.44. That supports a large change's direction, and not its size. The other quantities are unchecked. No measured shift was compared for Sn. Measured with Ti alone, in other stacks: about +0.25 V for 1 nm of its oxide (Maeng et al., Applied Physics Letters 96, 082905, 2010).", "limits": "There is no silicon channel, gate metal or fixed charge, and the layer was put at the interface by hand. The potentials have no explicit long-range electrostatics. PET-MAD's energies favour large dipoles more than r²SCAN's do, so it probably exaggerates differences between layers. The slab's free faces can set its gap. The melt's height is fixed by an assumed volume for each oxide, which the added thickness mostly repeats.", "note": "This is one small glass. Its step scatters from glass to glass by 0.6 to 1.2 V, depending on the layer, so only the mean of many is a prediction. A state's shares are as the DFT code divides it among the atoms, and another division would give other shares.", "zero_of_the_shifts": "The blank only adds HfO₂ to HfO₂, which should shift nothing, yet its vacuum step lies 0.26 ± 0.05 V from that of the stack with no layer, for an unknown cause. So the zero of these shifts is unsure by about that much, and those from the blank were mostly more negative than the measured ones. This layer's mean shift is negative from the blank and positive from the stack with no layer, so the calculation doesn't show which way it moves a threshold.", "threshold_shift_of_all_cells_V": {"mean": -0.177, "standard_error": 0.064, "cells": 120, "mean_from_the_stack_with_no_layer": 0.059}, "r2SCAN": {"vacuum_step_hafnia_less_silica_eV": -1.522, "slab_gap_eV": 2.551, "highest_filled_state_shares": {"O": 0.5, "Si": 0.02, "Hf": 0.0, "Sn": 0.45, "Ti": 0.02}, "lowest_empty_state_shares": {"O": 0.23, "Si": 0.0, "Hf": 0.02, "Sn": 0.04, "Ti": 0.7}, "threshold_shift_V": 0.606, "largest_force_left_eV_per_angstrom": 0.072, "dopants": {"Sn": {"effective_coordination_number": 4.44, "oxygen_bond_angstrom": 2.017, "share_of_its_oxygens_on_Si": 0.44, "share_of_its_oxygens_on_Hf": 0.56}, "Ti": {"effective_coordination_number": 4.34, "oxygen_bond_angstrom": 1.868, "share_of_its_oxygens_on_Si": 0.1, "share_of_its_oxygens_on_Hf": 0.8}}, "Si_O_Si_bridges": 41, "oxygens_on_one_Si": 14, "O_O_bonds": 1}, "structure_from_the_learned_potentials": {"cell_angstrom": [10.5, 10.5, 30.0], "elements": "O O O O O O O O O O Si O O Si O Si O Si Si Si O O Si O Si Si O O O O O O O O O Si Si Si Si O O O O Si Si Si Si O O O O O O Si O Si Si Si O Si Si O O O Si O O O O O O O O O Hf O O Hf O O O O Hf Hf O Hf Hf O O O O O O O Hf Hf Hf O O O Hf O O O O Hf O O O O O Hf Hf O O O O Hf O O O Hf Hf O O Hf Hf O O O Hf O Hf O O Hf Hf O Hf O Hf O O O O Sn Sn O O Sn Sn Sn O O Sn O O O O O O O O O O Ti Ti O", "tags": "111111010110011001101100110001111110100000001100101011010100010101000000212212122222111121121111122112211112221212222211212122112222211111212211111111111111111111111111", "positions_angstrom": [[6.885, 6.732, 14.531], [3.505, 6.723, 13.12], [9.461, 9.85, 11.206], [1.186, 0.542, 10.45], [9.773, 5.311, 11.497], [7.603, 3.785, 14.736], [4.453, 9.65, 7.121], [4.286, 4.315, 12.768], [8.537, 1.467, 6.673], [8.708, 6.768, 9.521], [3.304, 5.445, 12.152], [7.376, 3.233, 5.36], [0.946, 4.693, 7.362], [3.629, 10.417, 15.12], [5.686, 10.488, 10.894], [6.876, 3.673, 9.283], [5.668, 2.308, 6.885], [5.297, 9.15, 11.716], [1.498, 2.123, 10.705], [7.638, 4.477, 6.401], [7.404, 4.632, 10.463], [6.955, 2.113, 9.792], [7.037, 1.801, 6.145], [3.736, 7.984, 9.18], [9.217, 3.932, 15.036], [10.351, 10.266, 9.922], [4.227, 7.091, 6.774], [0.634, 2.072, 6.953], [2.06, 8.692, 7.255], [8.704, 8.665, 13.549], [1.754, 4.928, 12.269], [3.814, 5.824, 10.652], [7.957, 0.754, 12.784], [10.327, 0.131, 13.683], [10.449, 4.526, 18.449], [10.15, 5.696, 7.385], [7.364, 7.695, 13.317], [1.544, 3.213, 7.691], [5.978, 0.838, 9.532], [6.539, 0.26, 5.768], [0.088, 8.867, 9.087], [5.784, 6.479, 8.75], [7.687, 3.846, 7.899], [4.573, 2.698, 8.011], [3.091, 8.255, 13.369], [4.719, 6.931, 9.881], [0.469, 8.68, 7.505], [9.09, 5.178, 6.26], [5.596, 7.813, 10.874], [5.279, 3.87, 8.925], [1.876, 5.7, 16.387], [10.352, 9.984, 6.729], [0.282, 2.843, 11.526], [9.076, 10.135, 12.772], [9.738, 0.863, 8.86], [0.242, 4.284, 12.247], [5.798, 6.813, 7.143], [8.387, 5.854, 10.897], [4.536, 1.378, 8.967], [9.944, 0.983, 7.259], [3.575, 8.362, 7.591], [7.705, 6.761, 12.03], [6.461, 5.6, 6.314], [2.026, 0.169, 15.514], [6.073, 9.755, 6.984], [2.807, 2.241, 11.642], [9.519, 5.755, 8.879], [6.605, 8.215, 6.832], [3.15, 3.108, 7.35], [6.627, 10.364, 8.4], [1.504, 2.949, 9.279], [10.481, 7.232, 6.988], [4.672, 1.473, 22.823], [3.997, 0.85, 13.874], [1.169, 8.194, 24.212], [1.167, 9.448, 22.629], [1.463, 6.625, 18.779], [6.418, 5.609, 23.112], [4.465, 0.31, 16.444], [1.172, 6.722, 22.825], [6.418, 4.234, 24.582], [8.165, 9.45, 22.63], [9.919, 5.611, 23.112], [4.671, 2.942, 24.214], [3.648, 4.814, 18.304], [1.104, 0.938, 20.01], [10.035, 8.9, 18.208], [2.953, 8.687, 17.415], [8.168, 6.725, 22.822], [7.9, 4.761, 19.604], [3.069, 8.197, 20.812], [1.172, 4.196, 22.632], [6.212, 5.964, 20.941], [6.918, 8.323, 20.438], [1.864, 4.53, 19.392], [1.254, 7.529, 20.696], [1.106, 1.771, 16.603], [2.921, 1.794, 24.64], [2.918, 4.235, 24.591], [10.225, 10.432, 16.61], [8.144, 9.939, 20.51], [9.914, 1.796, 24.64], [2.921, 7.046, 24.64], [4.312, 6.01, 16.001], [10.332, 1.7, 18.357], [5.764, 4.814, 19.121], [2.036, 3.275, 17.527], [6.418, 9.486, 24.588], [8.169, 1.478, 22.814], [4.669, 6.724, 22.821], [8.4, 10.028, 18.49], [9.916, 0.36, 23.113], [4.782, 1.327, 20.528], [6.418, 7.043, 24.639], [9.919, 7.046, 24.638], [4.675, 9.449, 22.627], [4.666, 4.197, 22.631], [2.918, 0.36, 23.112], [2.538, 5.638, 20.917], [9.798, 0.618, 20.93], [1.168, 1.472, 22.829], [4.991, 7.716, 20.77], [4.67, 8.194, 24.212], [9.558, 8.381, 20.412], [2.919, 9.487, 24.581], [8.169, 2.944, 24.208], [3.384, 6.793, 17.548], [6.546, 0.574, 21.048], [8.169, 4.202, 22.626], [6.424, 1.793, 24.637], [8.168, 8.194, 24.213], [9.917, 4.237, 24.584], [6.421, 0.357, 23.112], [5.056, 3.036, 19.708], [6.443, 4.874, 17.328], [9.325, 3.315, 19.536], [8.327, 6.646, 20.286], [10.062, 5.907, 20.985], [1.169, 2.945, 24.217], [7.881, 2.325, 18.641], [2.92, 5.607, 23.117], [9.914, 9.487, 24.585], [2.883, 0.845, 20.993], [4.766, 10.213, 19.323], [4.633, 3.613, 15.321], [8.554, 1.192, 17.166], [10.497, 6.051, 17.142], [4.891, 6.904, 18.948], [9.764, 2.643, 15.946], [6.686, 1.705, 14.022], [6.091, 5.11, 15.41], [0.484, 9.33, 14.973], [6.241, 8.856, 13.01], [2.17, 2.967, 15.065], [3.463, 2.687, 13.477], [1.039, 9.387, 19.424], [10.151, 4.006, 13.725], [7.36, 0.79, 15.728], [3.721, 9.134, 12.145], [9.311, 5.33, 15.811], [2.266, 0.911, 18.23], [9.116, 7.045, 18.338], [0.156, 7.968, 16.428], [0.878, 2.978, 20.258], [3.79, 8.862, 14.722], [3.092, 4.227, 16.276], [3.619, 10.227, 17.944], [1.501, 8.323, 13.612]]}, "structure_after_r2SCAN": {"cell_angstrom": [10.5, 10.5, 30.0], "elements": "O O O O O O O O O O Si O O Si O Si O Si Si Si O O Si O Si Si O O O O O O O O O Si Si Si Si O O O O Si Si Si Si O O O O O O Si O Si Si Si O Si Si O O O Si O O O O O O O O O Hf O O Hf O O O O Hf Hf O Hf Hf O O O O O O O Hf Hf Hf O O O Hf O O O O Hf O O O O O Hf Hf O O O O Hf O O O Hf Hf O O Hf Hf O O O Hf O Hf O O Hf Hf O Hf O Hf O O O O Sn Sn O O Sn Sn Sn O O Sn O O O O O O O O O O Ti Ti O", "tags": "111111010110011001101100110001111110100000001100101011010100010101000000212212122222111121121111122112211112221212222211212122112222211111212211111111111111111111111111", "positions_angstrom": [[7.343, 6.946, 14.583], [3.493, 6.709, 13.233], [9.458, 10.012, 11.204], [1.233, 0.528, 10.413], [9.824, 5.277, 11.454], [8.091, 4.028, 14.886], [4.453, 9.65, 7.121], [4.402, 4.365, 12.827], [8.537, 1.467, 6.673], [8.735, 6.799, 9.522], [3.421, 5.49, 12.179], [7.376, 3.233, 5.36], [0.946, 4.693, 7.362], [3.999, 10.526, 14.907], [5.75, 10.564, 10.93], [6.876, 3.673, 9.283], [5.668, 2.308, 6.885], [5.445, 9.185, 11.702], [1.527, 2.105, 10.669], [7.638, 4.477, 6.401], [7.42, 4.657, 10.454], [6.962, 2.116, 9.776], [7.037, 1.801, 6.145], [3.736, 7.984, 9.18], [9.71, 4.215, 15.088], [10.369, 10.28, 9.907], [4.227, 7.091, 6.774], [0.634, 2.072, 6.953], [2.06, 8.692, 7.255], [8.881, 8.849, 13.485], [1.894, 4.958, 12.05], [4.014, 5.924, 10.748], [8.014, 0.915, 12.904], [10.48, 0.366, 13.606], [11.086, 4.982, 18.463], [10.15, 5.696, 7.385], [7.61, 7.832, 13.277], [1.544, 3.213, 7.691], [5.978, 0.838, 9.532], [6.539, 0.26, 5.768], [0.088, 8.867, 9.087], [5.784, 6.479, 8.75], [7.687, 3.846, 7.899], [4.573, 2.698, 8.011], [3.222, 8.286, 13.362], [4.807, 7.028, 9.889], [0.469, 8.68, 7.505], [9.09, 5.178, 6.26], [5.789, 7.944, 10.745], [5.279, 3.87, 8.925], [2.466, 6.12, 16.397], [10.352, 9.984, 6.729], [0.365, 2.836, 11.549], [9.172, 10.338, 12.781], [9.738, 0.863, 8.86], [0.393, 4.329, 12.164], [5.798, 6.813, 7.143], [8.439, 5.859, 10.881], [4.536, 1.378, 8.967], [9.944, 0.983, 7.259], [3.575, 8.362, 7.591], [7.841, 6.824, 12.018], [6.461, 5.6, 6.314], [2.455, 0.454, 15.348], [6.073, 9.755, 6.984], [2.898, 2.243, 11.514], [9.519, 5.755, 8.879], [6.605, 8.215, 6.832], [3.15, 3.108, 7.35], [6.627, 10.364, 8.4], [1.504, 2.949, 9.279], [10.481, 7.232, 6.988], [5.41, 2.069, 22.789], [4.333, 0.812, 13.54], [1.908, 8.79, 24.179], [1.906, 10.044, 22.596], [2.104, 7.125, 18.76], [7.157, 6.206, 23.079], [5.002, 0.552, 16.052], [1.91, 7.319, 22.791], [7.156, 4.831, 24.549], [8.904, 10.046, 22.596], [10.658, 6.208, 23.079], [5.41, 3.539, 24.181], [4.264, 5.256, 18.342], [1.827, 1.389, 19.93], [10.683, 9.302, 18.203], [3.727, 9.123, 17.486], [8.907, 7.322, 22.789], [8.602, 5.172, 19.697], [3.792, 8.782, 20.787], [1.911, 4.793, 22.599], [6.922, 6.481, 20.921], [7.61, 8.827, 20.422], [2.507, 5.044, 19.413], [1.993, 8.066, 20.657], [1.735, 2.125, 16.589], [3.66, 2.391, 24.606], [3.657, 4.832, 24.557], [10.774, 10.824, 16.582], [8.85, 10.434, 20.495], [10.653, 2.393, 24.606], [3.66, 7.643, 24.607], [4.875, 6.337, 15.958], [11.039, 2.092, 18.354], [6.416, 5.325, 19.188], [2.622, 3.692, 17.468], [7.157, 10.083, 24.554], [8.908, 2.074, 22.78], [5.408, 7.321, 22.787], [9.06, 10.45, 18.481], [10.655, 0.956, 23.08], [5.511, 1.802, 20.45], [7.156, 7.64, 24.606], [10.658, 7.642, 24.605], [5.414, 10.046, 22.594], [5.405, 4.794, 22.598], [3.657, 0.957, 23.079], [3.257, 6.209, 20.884], [10.516, 1.147, 20.891], [1.907, 2.069, 22.796], [5.688, 8.217, 20.708], [5.409, 8.79, 24.179], [10.243, 8.865, 20.351], [3.658, 10.084, 24.548], [8.908, 3.54, 24.175], [3.99, 7.184, 17.506], [7.282, 1.11, 21.017], [8.908, 4.798, 22.593], [7.162, 2.39, 24.604], [8.907, 8.791, 24.18], [10.656, 4.834, 24.55], [7.16, 0.954, 23.078], [5.755, 3.527, 19.704], [7.21, 5.496, 17.462], [10.007, 3.726, 19.549], [9.034, 7.102, 20.259], [10.8, 6.448, 20.963], [1.908, 3.542, 24.183], [8.575, 2.761, 18.627], [3.659, 6.204, 23.084], [10.653, 10.084, 24.551], [3.614, 1.352, 20.926], [5.587, 10.82, 19.116], [5.335, 3.896, 15.819], [9.166, 1.581, 17.171], [11.082, 6.437, 17.087], [5.519, 7.346, 18.937], [10.338, 2.974, 15.992], [6.961, 1.999, 14.254], [6.684, 5.408, 15.601], [0.826, 9.706, 14.904], [6.379, 8.878, 12.989], [2.785, 3.187, 15.005], [3.677, 2.625, 13.258], [1.71, 9.87, 19.365], [10.527, 4.175, 13.717], [7.869, 1.146, 15.839], [3.87, 9.044, 12.084], [9.892, 5.644, 15.786], [2.992, 1.299, 18.09], [9.744, 7.455, 18.322], [0.718, 8.361, 16.405], [1.588, 3.44, 20.225], [3.982, 8.928, 14.674], [3.698, 4.562, 16.231], [4.414, 10.706, 17.759], [1.653, 8.543, 13.56]]}, "run_times": ["melt and quench of 2 cells with the learned potential PET-MAD, 64 runs (168 atoms): 2,033 to 5,583 s each on 4 vCPUs (AMD EPYC, Intel Xeon).", "r²SCAN relaxation, 127 runs (168 atoms): 109 to 1,089 s each on 16 vCPUs (AMD EPYC, Intel Xeon).", "HSE06 single point, 3 runs (168 atoms): 490 to 1,494 s each on 16 vCPUs (AMD EPYC, Intel Xeon)."]}